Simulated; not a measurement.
{"material": "amorphous Si₆₄Ca₂₉La₇ oxide", "family": "silicate glasses and oxynitrides", "design": {"base": "Si", "second": "Ca", "second_percent": 29, "third": "La", "third_percent": 7, "fourth": null, "fourth_percent": 0, "nitrogen": 0}, "nominal_atomic_percent": {"Ca": 10.84, "La": 2.62, "O": 62.62, "Si": 23.93}, "method": "One cell of this glass, which learned potentials quenched from the melt and DFT then relaxed. One cell's values scatter about the glass's. Springs kept the hot anions from pairing. So fast a quench leaves more disorder than a real glass has, and the composition may really crystallise or unmix. VASP then calculated the cells in r²SCAN+rVV10 at one k-point, without spin. A cell counts as relaxed if no force is over 0.15 eV/Å. A learned potential proposes how the ions follow a strain or a field, and directions in which it slides are pinned. That can leave one cell's modulus a fifth too high. The moduli are Voigt's averages, an upper bound. Neighbours are counted within 1.32 times the cation's usual distance to its three nearest anions, and their means are over the cations. The mean bond length averages each kind of bond's median. The formation energy is from the elements' crystals and molecules, whose runs had their own cutoff and k-meshes, with no correction. The electrons' responses are plain r²SCAN's. The spectrum is of independent electrons on a finer mesh, with the empty bands raised by HSE06's shift. Tauc's line is fitted where α is 30,000 to 200,000 per cm, and no gap is given where it ends well below the cells' lowest transitions. The index is at 633 nm, from ε∞ in a finite field, with that spectrum's dispersion.", "check_against_measurements": {"summary": "Against measurements on dense films and bulk glasses of oxides and oxynitrides, this method's mean error, and its root-mean-square error in a change, were: density 1% low and 5% (45 cases); Young's modulus 18% low and 21% (29 cases); index 1% high and 3% (34 cases); dielectric constant κ 3% low and 37% (76 cases); Tauc gap 13% low and 23% (31 cases, and 1 with no value). Over amorphous materials of all sorts, they were 1% high and 2% for 50 bond lengths, and 1% high and 13% for 53 coordination numbers. No formation energy or thermal conductivity was compared.", "properties": {"density": {"bar": "met", "least_change_taken_as_resolved": "12%"}, "Young's modulus": {"bar": "missed, with an error in a change of 21% (23% among films), against a bar of 11% and 64% for predicting no change", "least_change_taken_as_resolved": "26%"}, "refractive index": {"bar": "missed, with an error in a change of 4.1% among films, against a bar of 3.5% and 19% for predicting no change", "least_change_taken_as_resolved": "7%"}, "dielectric constant κ": {"bar": "missed, with an error in a change of 37% (45% among films), against a bar of 15% and 90% for predicting no change", "least_change_taken_as_resolved": "57%"}, "Tauc gap": {"bar": "missed, with an error in a change of 23%, against a bar of 9% and 39% for predicting no change", "least_change_taken_as_resolved": "26%"}, "mean bond length": {"bar": "missed, with an error in a change of 2.7% among films, against a bar of 2% and 22% for predicting no change", "least_change_taken_as_resolved": "4%"}, "mean coordination number": {"bar": "missed, with an error in a change of 13% (15% among films), against a bar of 10% and 69% for predicting no change", "least_change_taken_as_resolved": "17%"}}}, "atoms_in_the_cell": {"Ca": 11, "La": 2, "O": 62, "Si": 24}, "density_g_per_cm3": 2.739, "youngs_modulus_gpa": 61.809, "mean_coordination": 4.703, "mean_bond_length_angstrom": 1.979, "formation_energy_ev_per_atom": -3.157, "static_dielectric_constant": 6.911, "refractive_index": 1.581, "tauc_gap_ev": 6.688, "bulk_modulus_gpa": 48.926, "shear_modulus_gpa": 23.967, "electronic_dielectric_constant": 2.467, "hse06_gap_between_levels_at_gamma_ev": 5.82, "failures": [], "structure_from_the_learned_potential": {"cubic_cell_side_angstrom": 11.346, "positions_angstrom": {"Ca": [[10.178, 1.125, 6.362], [9.817, 5.714, 8.313], [10.025, 9.439, 9.493], [2.077, 7.483, 3.804], [5.687, 9.969, 3.969], [2.616, 9.687, 9.864], [2.015, 4.222, 6.522], [4.367, 1.865, 5.364], [7.868, 9.456, 1.406], [2.235, 4.531, 2.796], [5.052, 3.773, 8.131]], "La": [[0.165, 10.243, 1.33], [8.398, 1.728, 9.913]], "O": [[3.364, 5.302, 8.141], [8.893, 3.453, 8.041], [10.155, 0.424, 8.538], [4.898, 0.72, 0.417], [7.632, 8.818, 3.709], [2.8, 2.472, 3.553], [5.7, 9.62, 1.594], [6.198, 6.374, 10.439], [3.357, 2.418, 7.541], [5.394, 6.999, 1.553], [7.462, 4.843, 6.319], [10.534, 1.63, 10.783], [4.352, 7.676, 9.024], [5.279, 10.627, 9.674], [7.925, 10.59, 10.351], [7.177, 11.163, 7.98], [9.724, 4.358, 3.11], [0.487, 5.766, 7.183], [5.538, 6.423, 5.32], [6.83, 8.624, 9.01], [6.31, 6.327, 7.899], [9.116, 1.825, 3.207], [1.191, 8.45, 11.346], [9.776, 9.015, 5.301], [10.384, 6.381, 1.579], [7.855, 7.448, 6.029], [5.404, 2.645, 2.001], [2.656, 0.164, 4.725], [0.999, 1.878, 5.99], [0.609, 10.782, 10.151], [0.302, 10.731, 5.709], [9.372, 6.776, 4.005], [9.591, 6.346, 10.325], [8.055, 2.048, 0.745], [9.354, 11.129, 1.676], [2.585, 6.379, 10.446], [4.913, 4.796, 3.287], [1.09, 1.813, 8.902], [7.235, 3.668, 3.599], [4.396, 0.49, 2.997], [6.896, 2.232, 6.794], [1.8, 0.337, 2.104], [0.457, 9.156, 3.517], [1.991, 7.712, 8.226], [3.983, 8.544, 3.204], [3.596, 8.468, 0.45], [7.935, 7.095, 0.928], [4.73, 3.98, 5.861], [0.904, 8.149, 5.867], [8.331, 0.29, 5.672], [5.749, 2.009, 9.574], [2.286, 6.503, 1.711], [6.908, 0.478, 2.4], [9.803, 8.674, 0.327], [10.662, 7.929, 8.019], [0.506, 5.704, 3.693], [2.305, 0.005, 7.358], [9.086, 3.112, 5.418], [6.644, 4.787, 1.202], [2.987, 5.584, 4.788], [5.643, 0.101, 5.79], [3.31, 0.758, 9.67]], "Si": [[8.439, 1.064, 1.939], [6.778, 6.305, 6.333], [11.309, 0.849, 9.634], [10.384, 5.854, 3.12], [8.626, 8.054, 4.674], [2.764, 0.905, 3.205], [8.798, 3.274, 3.797], [4.541, 5.203, 4.845], [5.459, 1.038, 1.878], [4.882, 0.816, 10.16], [0.634, 7.369, 7.312], [1.578, 0.396, 5.914], [11.335, 9.256, 5.036], [7.018, 0.515, 6.486], [4.637, 8.451, 1.738], [9.532, 7.072, 0.38], [8.068, 3.39, 6.672], [3.042, 6.64, 8.918], [2.524, 1.322, 8.343], [6.542, 6.318, 0.695], [2.315, 7.371, 0.39], [6.092, 3.997, 2.5], [6.806, 10.24, 9.266], [5.919, 7.297, 9.142]]}}, "structure_relaxed_by_dft": {"cubic_cell_side_angstrom": 11.308, "positions_angstrom": {"Ca": [[10.137, 1.128, 6.288], [9.861, 5.596, 8.401], [9.957, 9.5, 9.39], [2.07, 7.444, 3.81], [5.683, 9.92, 3.972], [2.586, 9.656, 9.78], [1.997, 4.176, 6.484], [4.393, 1.867, 5.318], [7.837, 9.426, 1.348], [2.164, 4.488, 2.773], [5.06, 3.766, 8.098]], "La": [[0.181, 10.137, 1.315], [8.361, 1.789, 9.899]], "O": [[3.365, 5.279, 8.085], [8.813, 3.489, 8.009], [10.124, 0.487, 8.488], [4.92, 0.709, 0.415], [7.621, 8.787, 3.645], [2.784, 2.443, 3.542], [5.674, 9.612, 1.573], [6.167, 6.356, 10.415], [3.386, 2.393, 7.496], [5.361, 6.986, 1.564], [7.412, 4.846, 6.22], [10.503, 1.743, 10.719], [4.342, 7.666, 8.973], [5.248, 10.6, 9.602], [7.881, 10.606, 10.32], [7.176, 11.118, 7.924], [9.691, 4.363, 3.044], [0.501, 5.717, 7.183], [5.464, 6.439, 5.317], [6.827, 8.599, 8.992], [6.294, 6.283, 7.882], [9.16, 1.812, 3.199], [1.179, 8.398, 11.261], [9.719, 8.999, 5.307], [10.37, 6.489, 1.651], [7.76, 7.49, 6.013], [5.386, 2.609, 2.017], [2.66, 0.143, 4.728], [1.004, 1.87, 5.985], [0.593, 10.801, 10.118], [0.304, 10.687, 5.702], [9.315, 6.72, 4.073], [9.542, 6.092, 10.416], [8.013, 2.029, 0.783], [9.347, 11.064, 1.658], [2.606, 6.328, 10.406], [4.921, 4.785, 3.28], [1.106, 1.871, 8.87], [7.231, 3.619, 3.582], [4.389, 0.459, 2.995], [6.879, 2.226, 6.722], [1.802, 0.275, 2.103], [0.429, 9.101, 3.509], [1.978, 7.686, 8.207], [3.94, 8.549, 3.186], [3.577, 8.444, 0.432], [7.903, 7.07, 0.954], [4.729, 3.971, 5.84], [0.873, 8.108, 5.872], [8.303, 0.277, 5.596], [5.739, 2.015, 9.53], [2.261, 6.477, 1.709], [6.915, 0.455, 2.443], [9.737, 8.613, 0.188], [10.603, 7.856, 8.051], [0.498, 5.684, 3.735], [2.286, 11.299, 7.374], [9.09, 3.129, 5.391], [6.609, 4.761, 1.195], [2.952, 5.533, 4.752], [5.615, 0.084, 5.765], [3.29, 0.79, 9.672]], "Si": [[8.438, 1.038, 1.959], [6.728, 6.306, 6.306], [11.273, 0.918, 9.595], [10.344, 5.86, 3.148], [8.572, 8.039, 4.667], [2.76, 0.87, 3.201], [8.804, 3.266, 3.764], [4.514, 5.188, 4.823], [5.467, 1.001, 1.887], [4.87, 0.82, 10.126], [0.612, 7.323, 7.314], [1.583, 0.383, 5.915], [11.278, 9.216, 5.034], [7.004, 0.507, 6.434], [4.607, 8.442, 1.726], [9.492, 7.015, 0.386], [8.029, 3.41, 6.613], [3.045, 6.611, 8.874], [2.528, 1.336, 8.323], [6.509, 6.299, 0.709], [2.309, 7.329, 0.374], [6.079, 3.963, 2.495], [6.784, 10.222, 9.219], [5.907, 7.274, 9.113]]}}, "run_times": ["melt and quench on the learned potential PET-MAD-S 1.6 (with VASP's single points, to correct its pressure), 6 runs (99 atoms): 6,097 to 6,784 s each on 4 vCPUs (AMD EPYC).", "r²SCAN+rVV10 relaxation in VASP, 6 runs (99 atoms): 211 to 1,096 s each on 16 vCPUs (AMD EPYC, Intel Xeon).", "r²SCAN response to a field in VASP, 4 runs (99 atoms): 1,266 to 3,197 s each on 16 vCPUs (AMD EPYC).", "r²SCAN+rVV10 force constants in VASP, 4 runs (99 atoms): 456 to 701 s each on 16 vCPUs (AMD EPYC, Intel Xeon).", "r²SCAN+rVV10 elastic constants in VASP, 6 runs (99 atoms): 548 to 1,695 s each on 16 vCPUs (AMD EPYC).", "HSE06 levels in VASP, 4 runs (99 atoms): 123 to 275 s each on 16 vCPUs (AMD EPYC).", "r²SCAN optical spectrum in VASP, 4 runs (99 atoms): 354 to 591 s each on 16 vCPUs (AMD EPYC)."]}